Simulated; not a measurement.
{"series": "Ions by the loss of O from WOClₙ, in the gas", "what_changes": "the number of Cl ligands, n", "about": "These values are gathered from the members' own records, and the series may have further members that aren't given here. A pair of members is compared in the methods that have both. The methods disagree on it if two put it in opposite orders, each by more than any stated margin, and it's otherwise too close to tell if one is within that margin. Signs are counted likewise. A percentage is null where the mean size is within the margin. Agreement between methods doesn't show that they're right.", "quantities": [{"quantity": "the threshold at 0 K of dissociative attachment, with the electron on what is lost, in eV", "methods_and_checks": ["A threshold is the least energy that an electron has to bring for the parts at rest, with no barrier or resonance calculated, and a negative one means that the step gives out energy. Single points in PySCF, in a triple-zeta basis with diffuse functions (quadruple zeta for CCSD(T)), on ωB97X-D3(BJ) structures, with a shared spin–orbit shift and, unless the value is vertical, zero-point energy. A member may never have been made. Each ion has the lowest form that any start reached. Other isomers weren't searched for, and may lie lower. Thresholds of attachment aren't checked against measurements."], "members": [{"member": "e⁻ + WO → W + O⁻", "note": "The methods disagree on the spin of WO: the singlet is lower in r²SCAN-D4, by up to 0.03 eV. The relaxed WO is taken as the triplet in every method. CCSD(T) is unsure, since its triples move it by 0.64 eV for this value. Its own record has more doubts.", "ωB97M-V": 5.84, "PBE0-D3(BJ)": 5.44, "r²SCAN-D4": 5.44, "B2GP-PLYP-D3(BJ)": 6.26, "CCSD(T)": 6.01}, {"member": "e⁻ + WOCl → WCl + O⁻", "ωB97M-V": 5.98, "PBE0-D3(BJ)": 5.97, "r²SCAN-D4": 6.17, "B2GP-PLYP-D3(BJ)": 6.4, "CCSD(T)": 6.23}, {"member": "e⁻ + WOCl2 → WCl2 + O⁻", "note": "The singlet of WOCl2 lies too close to its triplet to be sure of its spin. The triplet of WCl2 lies too close to its quintet to be sure of its spin.", "ωB97M-V": 6.11, "PBE0-D3(BJ)": 6.12, "r²SCAN-D4": 6.34, "B2GP-PLYP-D3(BJ)": 6.52, "CCSD(T)": 6.32}, {"member": "e⁻ + WOCl3 → WCl3 + O⁻", "ωB97M-V": 5.39, "PBE0-D3(BJ)": 5.47, "r²SCAN-D4": 5.75, "B2GP-PLYP-D3(BJ)": 5.9, "CCSD(T)": 5.67}, {"member": "e⁻ + WOCl4 → WCl4 + O⁻", "note": "ωB97M-V is 0.45 eV from CCSD(T) for this value, so the main value is unsure. CCSD(T) is unsure, since its triples move it by 0.61 eV for this value.", "ωB97M-V": 4.35, "PBE0-D3(BJ)": 4.56, "r²SCAN-D4": 4.88, "B2GP-PLYP-D3(BJ)": 5.02, "CCSD(T)": 4.8}], "agreement": {"margin": 0.05, "all methods": {"on_each_member's_sign": {"agree": 5, "disagree": 0}, "on_each_pair's_order": {"agree": 9, "disagree": 1}}, "PBE0-D3(BJ) against ωB97M-V": {"on_each_member's_sign": {"agree": 5, "disagree": 0}, "on_each_pair's_order": {"agree": 9, "disagree": 0, "too_close_to_tell": 1}, "mean_difference": -0.022, "mean_absolute_difference_as_percent_of_the_mean_size": 2.6, "mean_absolute_difference_in_changes_between_members_as_percent_of_their_mean_size": 31.9}, "r²SCAN-D4 against ωB97M-V": {"on_each_member's_sign": {"agree": 5, "disagree": 0}, "on_each_pair's_order": {"agree": 9, "disagree": 1}, "mean_difference": 0.182, "mean_absolute_difference_as_percent_of_the_mean_size": 6.2, "mean_absolute_difference_in_changes_between_members_as_percent_of_their_mean_size": 49.4}, "B2GP-PLYP-D3(BJ) against ωB97M-V": {"on_each_member's_sign": {"agree": 5, "disagree": 0}, "on_each_pair's_order": {"agree": 10, "disagree": 0}, "mean_difference": 0.486, "mean_absolute_difference_as_percent_of_the_mean_size": 8.8, "mean_absolute_difference_in_changes_between_members_as_percent_of_their_mean_size": 14.8}, "CCSD(T) against ωB97M-V": {"on_each_member's_sign": {"agree": 5, "disagree": 0}, "on_each_pair's_order": {"agree": 10, "disagree": 0}, "mean_difference": 0.272, "mean_absolute_difference_as_percent_of_the_mean_size": 4.9, "mean_absolute_difference_in_changes_between_members_as_percent_of_their_mean_size": 15.3}}}, {"quantity": "the threshold at 0 K of dissociative ionisation, in eV", "methods_and_checks": ["A threshold is the least energy that an electron has to bring for the parts at rest, with no barrier or resonance calculated, and a negative one means that the step gives out energy. Single points in PySCF, in a triple-zeta basis with diffuse functions (quadruple zeta for CCSD(T)), on ωB97X-D3(BJ) structures, with a shared spin–orbit shift and, unless the value is vertical, zero-point energy. A member may never have been made. Each ion has the lowest form that any start reached. Other isomers weren't searched for, and may lie lower. The check that follows covers only the members that are marked as within it. On 16 measured thresholds of dissociative ionisation (of halomethanes, three hydrides and three carbonyls), ωB97M-V is off by a mean of 0.25 eV (2.1%), which passes the limit of 3% that was set beforehand, as do its trends."], "members": [{"member": "e⁻ + WO → W⁺ + O + 2 e⁻", "note": "The methods disagree on the spin of WO: the singlet is lower in r²SCAN-D4, by up to 0.03 eV. The relaxed WO is taken as the triplet in every method. CCSD(T) is unsure, since its triples move it by 0.89 eV for this value. Its own record has more doubts.", "ωB97M-V": 14.89, "PBE0-D3(BJ)": 14.62, "r²SCAN-D4": 14.85, "B2GP-PLYP-D3(BJ)": 15.16, "CCSD(T)": 15.04}, {"member": "e⁻ + WOCl → WCl⁺ + O + 2 e⁻", "ωB97M-V": 15.36, "PBE0-D3(BJ)": 15.31, "r²SCAN-D4": 15.64, "B2GP-PLYP-D3(BJ)": 15.62, "CCSD(T)": 15.53}, {"member": "e⁻ + WOCl2 → WCl2⁺ + O + 2 e⁻", "note": "The singlet of WOCl2 lies too close to its triplet to be sure of its spin.", "ωB97M-V": 15.62, "PBE0-D3(BJ)": 15.51, "r²SCAN-D4": 15.75, "B2GP-PLYP-D3(BJ)": 15.81, "CCSD(T)": 15.7}, {"member": "e⁻ + WOCl3 → WCl3⁺ + O + 2 e⁻", "note": "The singlet of WCl3⁺ lies too close to its triplet to be sure of its spin.", "ωB97M-V": 15.17, "PBE0-D3(BJ)": 15.06, "r²SCAN-D4": 15.31, "B2GP-PLYP-D3(BJ)": 15.41, "CCSD(T)": 15.31}, {"member": "e⁻ + WOCl4 → WCl4⁺ + O + 2 e⁻", "ωB97M-V": 14.07, "PBE0-D3(BJ)": 14.02, "r²SCAN-D4": 14.33, "B2GP-PLYP-D3(BJ)": 14.37, "CCSD(T)": 14.32}], "agreement": {"margin": 0.05, "all methods": {"on_each_member's_sign": {"agree": 5, "disagree": 0}, "on_each_pair's_order": {"agree": 10, "disagree": 0}}, "PBE0-D3(BJ) against ωB97M-V": {"on_each_member's_sign": {"agree": 5, "disagree": 0}, "on_each_pair's_order": {"agree": 10, "disagree": 0}, "mean_difference": -0.118, "mean_absolute_difference_as_percent_of_the_mean_size": 0.8, "mean_absolute_difference_in_changes_between_members_as_percent_of_their_mean_size": 14.0}, "r²SCAN-D4 against ωB97M-V": {"on_each_member's_sign": {"agree": 5, "disagree": 0}, "on_each_pair's_order": {"agree": 10, "disagree": 0}, "mean_difference": 0.154, "mean_absolute_difference_as_percent_of_the_mean_size": 1.1, "mean_absolute_difference_in_changes_between_members_as_percent_of_their_mean_size": 21.6}, "B2GP-PLYP-D3(BJ) against ωB97M-V": {"on_each_member's_sign": {"agree": 5, "disagree": 0}, "on_each_pair's_order": {"agree": 10, "disagree": 0}, "mean_difference": 0.252, "mean_absolute_difference_as_percent_of_the_mean_size": 1.7, "mean_absolute_difference_in_changes_between_members_as_percent_of_their_mean_size": 7.0}, "CCSD(T) against ωB97M-V": {"on_each_member's_sign": {"agree": 5, "disagree": 0}, "on_each_pair's_order": {"agree": 10, "disagree": 0}, "mean_difference": 0.158, "mean_absolute_difference_as_percent_of_the_mean_size": 1.1, "mean_absolute_difference_in_changes_between_members_as_percent_of_their_mean_size": 10.4}}}, {"quantity": "the threshold at 0 K of dissociative attachment, with the electron on what remains, in eV", "methods_and_checks": ["A threshold is the least energy that an electron has to bring for the parts at rest, with no barrier or resonance calculated, and a negative one means that the step gives out energy. Single points in PySCF, in a triple-zeta basis with diffuse functions (quadruple zeta for CCSD(T)), on ωB97X-D3(BJ) structures, with a shared spin–orbit shift and, unless the value is vertical, zero-point energy. A member may never have been made. Each ion has the lowest form that any start reached. Other isomers weren't searched for, and may lie lower. Thresholds of attachment aren't checked against measurements."], "members": [{"member": "e⁻ + WO → W⁻ + O", "note": "The methods disagree on the spin of WO: the singlet is lower in r²SCAN-D4, by up to 0.03 eV. The relaxed WO is taken as the triplet in every method. The spin–orbit shift, which is only rough for a transition metal's ions, is 0.15 eV for this value.", "ωB97M-V": 6.25, "PBE0-D3(BJ)": 6.05, "r²SCAN-D4": 6.23, "B2GP-PLYP-D3(BJ)": 6.62, "CCSD(T)": 6.31}, {"member": "e⁻ + WOCl → WCl⁻ + O", "ωB97M-V": 5.77, "PBE0-D3(BJ)": 5.99, "r²SCAN-D4": 6.37, "B2GP-PLYP-D3(BJ)": 6.23, "CCSD(T)": 5.95}, {"member": "e⁻ + WOCl2 → WCl2⁻ + O", "note": "The methods disagree on the spin of WCl2⁻: the sextet is lower in PBE0-D3(BJ) and r²SCAN-D4, by up to 0.41 eV. The relaxed WCl2⁻ is taken as the quartet in every method. The singlet of WOCl2 lies too close to its triplet to be sure of its spin.", "ωB97M-V": 5.43, "PBE0-D3(BJ)": 5.71, "r²SCAN-D4": 6.19, "B2GP-PLYP-D3(BJ)": 5.87, "CCSD(T)": 5.65}, {"member": "e⁻ + WOCl3 → WCl3⁻ + O", "note": "CCSD(T) is unsure, since its triples move it by 0.78 eV for this value.", "ωB97M-V": 5.02, "PBE0-D3(BJ)": 5.05, "r²SCAN-D4": 5.51, "B2GP-PLYP-D3(BJ)": 5.53, "CCSD(T)": 5.21}, {"member": "e⁻ + WOCl4 → WCl4⁻ + O", "note": "ωB97M-V is 0.42 eV from CCSD(T) for this value, so the main value is unsure. CCSD(T) is unsure, since its triples move it by 0.95 eV for this value.", "ωB97M-V": 3.52, "PBE0-D3(BJ)": 3.81, "r²SCAN-D4": 4.4, "B2GP-PLYP-D3(BJ)": 4.3, "CCSD(T)": 3.93}], "agreement": {"margin": 0.05, "all methods": {"on_each_member's_sign": {"agree": 5, "disagree": 0}, "on_each_pair's_order": {"agree": 8, "disagree": 1, "too_close_to_tell": 1}}, "PBE0-D3(BJ) against ωB97M-V": {"on_each_member's_sign": {"agree": 5, "disagree": 0}, "on_each_pair's_order": {"agree": 10, "disagree": 0}, "mean_difference": 0.124, "mean_absolute_difference_as_percent_of_the_mean_size": 3.9, "mean_absolute_difference_in_changes_between_members_as_percent_of_their_mean_size": 19.8}, "r²SCAN-D4 against ωB97M-V": {"on_each_member's_sign": {"agree": 5, "disagree": 0}, "on_each_pair's_order": {"agree": 8, "disagree": 1, "too_close_to_tell": 1}, "mean_difference": 0.542, "mean_absolute_difference_as_percent_of_the_mean_size": 10.6, "mean_absolute_difference_in_changes_between_members_as_percent_of_their_mean_size": 33.3}, "B2GP-PLYP-D3(BJ) against ωB97M-V": {"on_each_member's_sign": {"agree": 5, "disagree": 0}, "on_each_pair's_order": {"agree": 10, "disagree": 0}, "mean_difference": 0.512, "mean_absolute_difference_as_percent_of_the_mean_size": 9.8, "mean_absolute_difference_in_changes_between_members_as_percent_of_their_mean_size": 14.3}, "CCSD(T) against ωB97M-V": {"on_each_member's_sign": {"agree": 5, "disagree": 0}, "on_each_pair's_order": {"agree": 10, "disagree": 0}, "mean_difference": 0.212, "mean_absolute_difference_as_percent_of_the_mean_size": 4.1, "mean_absolute_difference_in_changes_between_members_as_percent_of_their_mean_size": 11.9}}}]}